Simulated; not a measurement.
{"series": "Cu(P(CH3)3)(acac)* → Cu(P(CH3)3)* + acac* (acac is acetylacetonate, C5H7O2) on θ-CuAl₂(001)", "what_changes": "the layer that covers the face", "about": "These values are gathered from the members' own records, and the series may have further members that aren't given here. A pair of members is compared in the methods that have both. The methods disagree on it if two put it in opposite orders, each by more than any stated margin, and it's otherwise too close to tell if one is within that margin. Signs are counted likewise. A percentage is null where the mean size is within the margin. Agreement between methods doesn't show that they're right.", "quantities": [{"quantity": "the top above the free molecule, in eV", "methods_and_checks": ["Plane-wave PAW DFT. rev-vdW-DF2 made the structures and vibrations, from starts that learned potentials proposed, and r²SCAN+rVV10, optB88-vdW and RPBE are single points on those structures. optB88-vdW is close kin to rev-vdW-DF2, so their agreement shows little. RPBE has no dispersion, so it binds large fragments too weakly, to the slab and to each other. A star marks what is adsorbed. Energies are electronic, with no zero-point energy unless they say so. PET-MAD ran with D3 dispersion. A covered cell keeps its whole layer, and no barrier to getting through that is counted. Against 15 barriers of small molecules on Ru, Rh, Ir and NiAl, derived from measurements (three are those of functionals that match molecular beams, one of them RPBE), the mean absolute error was 0.41 eV (46% of the mean size) in rev-vdW-DF2, 0.50 (55%) in r²SCAN+rVV10, 0.35 (39%) in optB88-vdW and 0.16 (18%) in RPBE. On average rev-vdW-DF2 put the 7 from the gas 0.56 eV (77%) too low, the 5 splittings on the surface 0.29 eV (31%) too low and the 3 recombinations 0.28 eV (22%) too high. In rev-vdW-DF2, 29 differences between them of over 0.2 eV (0.87 on average) were 58% off, and 86% had the right sign. So rev-vdW-DF2 missed our pass mark (0.2 eV and 25%, with differences under 50% off and 85% right in sign). RPBE met it. Trends between faces are barely tested. No measured case had a halogen, a precursor or a large ligand, or was on Mo or a silicide. That check is of clean faces. Among spectators only two values were checked, water's binding among O on Ru and CO's barrier to burning among O on Rh (with 0.44 of a layer, against the measured 0.5), and the mean absolute error was 0.18 eV (20% of the mean size) in rev-vdW-DF2, 0.33 (37%) in r²SCAN+rVV10, 0.18 (21%) in optB88-vdW and 0.27 (30%) in RPBE. These are too few for a pass."], "members": [{"member": "none", "note": "The Cu–O distance is already 2.24 Å in the minimum before this saddle, which is past what counts as a bond.", "rev-vdW-DF2": -3.55, "r²SCAN+rVV10": -3.79, "optB88-vdW": -3.79, "RPBE": -1.59}, {"member": "acac*, 3 in the cell, or 1.6 a nm² (acac is acetylacetonate, C5H7O2)", "note": "On the lowest proposed path DFT couldn't converge this step's saddle, so the barrier is only an estimate, which may be too high or too low. Its own record lists doubts. ", "r²SCAN+rVV10": -3.72, "optB88-vdW": -3.86, "RPBE": -0.63}, {"member": "CH3CH(CH2)CH3*, 5 in the cell, or 2.7 a nm² (CH3CH(CH2)CH3 is isobutyl, C4H9)", "note": "On the lowest proposed path DFT found no saddle, and its start relaxed straight to the products. Its own record lists doubts. ", "rev-vdW-DF2": -3.65, "r²SCAN+rVV10": -4.02, "optB88-vdW": -4.05, "RPBE": -0.19}, {"member": "C2H5*, 10 in the cell, or 5.5 a nm²", "note": "On the lowest proposed path DFT found no saddle, and its products relaxed straight back to the reactants. The path may rise further, so the barrier is a lower bound for it. Its own record lists doubts. ", "rev-vdW-DF2": -0.93, "r²SCAN+rVV10": -1.57, "optB88-vdW": -1.22, "RPBE": 3.24}, {"member": "CH3*, 10 in the cell, or 5.5 a nm²", "note": "On the lowest proposed path DFT couldn't converge this step's saddle, so the barrier is only an estimate, which may be too high or too low. Its own record lists doubts. ", "rev-vdW-DF2": -2.8, "r²SCAN+rVV10": -3.08, "optB88-vdW": -3.12, "RPBE": 0.53}, {"member": "O*, 15 in the cell, or 8.2 a nm²", "note": "The saddle's mode hardly changes the reacting Cu–O distance, so it's mainly another motion, such as a turn, a slide or an approach to the slab. Its own record lists doubts.", "rev-vdW-DF2": -3.54, "r²SCAN+rVV10": -4.25, "optB88-vdW": -3.76, "RPBE": -1.05}, {"member": "Al*, 20 in the cell, or 10.9 a nm²", "note": "The Cu–O distance is already 2.28 Å in the minimum before this saddle, which is past what counts as a bond. Its own record lists doubts.", "rev-vdW-DF2": -3.03, "r²SCAN+rVV10": -3.38, "optB88-vdW": -3.28, "RPBE": -0.97}, {"member": "Al*, 29 in the cell, or 15.9 a nm²", "note": "Its own record lists doubts.", "rev-vdW-DF2": -2.77, "r²SCAN+rVV10": -3.04, "optB88-vdW": -2.95, "RPBE": -1.26}, {"member": "H*, 30 in the cell, or 16.4 a nm²", "note": "The Cu–O distance is already 2.25 Å in the minimum before this saddle, as such a bond is stretched in the reactant too. Its own record lists doubts. ", "rev-vdW-DF2": -1.92, "r²SCAN+rVV10": -2.65, "optB88-vdW": -2.02, "RPBE": 0.78}, {"member": "Cu*, 40 in the cell, or 21.9 a nm²", "note": "Its own record lists doubts.", "rev-vdW-DF2": -2.44, "r²SCAN+rVV10": -3.25, "optB88-vdW": -2.55, "RPBE": -0.1}]}]}